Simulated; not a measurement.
{"formula": "YAu4Ga2Al", "space_group": "R-3m", "property": "plasma frequency and Fermi velocity", "method": {"name": "r²SCAN", "program": "The DFT code and BoltzTraP2 26.3.1", "known_error": "In our tests on 28 metals, its plasma frequencies missed the measured ones by 13% in the median and were mostly too high, most of all in the magnets Fe and FeSn, at 1.7 and 2.6 times the measured."}, "notes": ["BoltzTraP2 interpolated the bands from 438 irreducible k-points. The sums over the Fermi surface are at 300 K, without spin–orbit coupling. The plasma frequency is Drude's, unscreened. All electrons are taken to have one mean free path λ, which isn't calculated. Correlations that make electrons heavier are left out."], "structure": {"cell": {"a": 4.432, "c": 26.17}, "sites": [["Y", "3a", 0, 0, 0], ["Au", "6c", 0, 0, 0.1368], ["Au", "6c", 0, 0, 0.3987], ["Ga", "6c", 0, 0, 0.2587], ["Al", "3b", 0, 0, 0.5]], "relaxed_in": "r²SCAN", "starting_structure": "a calculated one from the Alexandria database"}, "values": {"plasma_frequency_eV": 5.5, "rms_fermi_velocity_1e5_m_per_s": 8.09, "resistivity_times_mean_free_path_1e-16_ohm_m2": 13.9, "lowest_plasma_frequency_eV": 4.6, "highest_plasma_frequency_eV": 5.9, "resistivity_times_mean_free_path_along_best_axis_1e-16_ohm_m2": 12.5, "resistivity_times_mean_free_path_along_worst_axis_1e-16_ohm_m2": 17.7}, "ground_state": {"method": "r²SCAN", "program": "dft", "energy_above_hull_meV_per_atom": 77, "magnetic_order": "none"}, "notes_on_the_results": {"notes": ["The plasma frequency is 5.90 eV in the ab plane and 4.60 along c, with a root mean square of 5.50. On their own k-mesh, these sums have 0.33 states per eV and atom at the Fermi level.", "The resistivity times λ is 12.5 × 10⁻¹⁶ Ω m² in the ab plane and 17.7 along c, with a harmonic mean of 13.9."]}, "run_times": {"this_property": ["r²SCAN single point with band energies (8 atoms, 392 k-points, bands at 66 k-points): 16 s on 4 vCPUs (AMD EPYC).", "r²SCAN single point with band energies, 4 runs (8 atoms, 392 k-points): from 10 s (bands at 144 k-points) to 16 s (bands at 320 k-points) on 16 vCPUs (AMD EPYC), summing to 52 s.", "BoltzTraP2, band interpolation and Boltzmann transport, 3 runs (8 atoms, 7 bands): from 12 s (66 irreducible k-points) to 17 s (144 irreducible k-points) on 4 vCPUs (AMD EPYC), summing to 44 s.", "Together these used 18 vCPU-minutes."]}}